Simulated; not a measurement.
{"formula": "Au2SnS3", "space_group": "Cmc2_1", "property": "relaxed structure and formation energy", "method": {"name": "r²SCAN+rVV10", "program": "our DFT code", "known_error": "On layered crystals in our tests, it missed measured formation enthalpies by 0.08 eV per atom and volumes by 1.9% on average. Its competing phases and elements may have used any of our builds. Put on one zero, their energies agreed within 0.13 meV per atom in nine of ten, but about one magnetic run in fifty ended in another state."}, "notes": ["The values with spin–orbit coupling rest on a further run, with no atom moved. All the others leave it out. In our tests on six compounds, our DFT code and VASP differed by 0.01 eV per atom on average in the coupling's effect on the formation energy.", "The hull is built from a list of measured and predicted phases of these elements, in the same method. Most of those were relaxed by a learned potential and then loosely by DFT, which in a few left the potential's cell as it was.", "In our tests the cohesive energies of 22 transition metals missed by 0.4 eV per atom on average, and a compound carries its elements' errors in proportion.", "A label such as S1 counts that element's sites, in the structure's order.", "The formation energy is relative to fcc Au, grey Sn and orthorhombic S₈.", "The gap in r²SCAN+rVV10 is typically 20 to 30% too narrow, by our tests."], "caution": "Some of these results are doubtful; see the notes after them.", "structure": {"cell": {"a": 11.494, "b": 8.135, "c": 6.391}, "sites": [["Au", "8b", 0.1495, 0.0057, 0], ["Sn", "4a", 0, 0.3532, 0.3381], ["S", "4a", 0, 0.3658, 0.7202], ["S", "8b", 0.1757, 0.2013, 0.2564]], "relaxed_in": "r²SCAN+rVV10", "before_relaxation": {"source": "a calculated one from the Alexandria database", "space_group": "Cmc2_1", "cell": {"a": 13.899, "b": 8.054, "c": 6.472}, "sites": [["Au", "8b", 0.1381, 0.0039, 0], ["Sn", "4a", 0, 0.3476, 0.3244], ["S", "4a", 0, 0.3671, 0.704], ["S", "8b", 0.1536, 0.2053, 0.254]]}}, "values": {"formation_energy_eV_per_atom": -0.196, "energy_above_hull_meV_per_atom": 94, "cohesive_energy_eV_per_atom": 3.58, "band_gap_eV": 1.39, "gap_is_direct": false, "least_direct_gap_eV": 1.42, "density_g_per_cm3": 6.77, "volume_Å3_per_atom": 24.9, "magnetic_order": "none", "formation_energy_with_spin_orbit_eV_per_atom": -0.178, "band_gap_with_spin_orbit_eV": 1.32, "least_direct_gap_with_spin_orbit_eV": 1.35, "dimensions_of_bonding": 2, "is_polar": true, "nearest_neighbours_Å": {"Au–S": 2.3, "Sn–S": 2.41}, "neighbours": {"Au": "2 S at 2.30 and 2.31 Å (165° apart)", "Sn": "4 S (1 at 2.41, 2 at 2.42 and 1 at 2.44 Å) [SnS₄ tetrahedron, angles 104 to 115°]", "S1": "2 Sn at 2.41 and 2.44 Å (111° apart)", "S2": "2 Au at 2.30 and 2.31 Å and 1 Sn at 2.42 Å"}, "shortest_distances_of_other_pairs_Å": {"Au–Au": 3.2, "Au–Sn": 3.54, "Sn–Sn": 3.99}, "lowest_mixture_of_other_formulas": [{"formula": "SnS2", "space_group": "P-3m1", "share_of_atoms": 0.5, "formation_energy_eV_per_atom": -0.521, "structure_is_from": "the Materials Project"}, {"formula": "AuS", "space_group": "C2/m", "share_of_atoms": 0.333, "formation_energy_eV_per_atom": -0.089, "structure_is_from": "our own calculations"}, {"formula": "Au", "share_of_atoms": 0.167}], "energy_above_that_mixture_meV_per_atom": 94}, "notes_on_the_results": {"notes": ["DFT reaches this structure both by itself and after a learned potential has taken the relaxation's first steps. No distortion of lower symmetry was looked for, except any that an order of spins or orbitals brings, so the crystal may be unstable against one.", "The crystal's relaxation moved far from the starting structure.", "Through its 4 S, Sn shares corners with 2 Sn (Sn–S–Sn 111°). That count leaves out Au.", "The strongest bonds, judged by their lengths, form layers, and the shortest contact between those is Au–S at 3.48 Å.", "Learned potentials relaxed some other structures of this formula and put them higher, and DFT didn't calculate them, so one may still be lower.", "No moments survive from a start with parallel spins.", "The band gap is indirect, from Γ to a point near k = (0, 0.17, 0). At their nearest, the two edges' k-points lie 0.13 Å⁻¹ apart. The least direct gap lies at a point near k = (0, 0.13, 0). Here k is in the reciprocal axes of the conventional cell."]}, "run_times": {"relaxation_and_ground_state": ["The learned potential PET-MAD, first guess at the structure, which DFT may not use (12 atoms): 20 s on 4 vCPUs (AMD EPYC).", "Our DFT code, r²SCAN+rVV10 single point, 3 runs (12 atoms): from 9 s (3×3×3 k-mesh) to 32 s (36 k-points, spin-polarised) on 4 vCPUs (AMD EPYC), summing to 71 s.", "Our DFT code, r²SCAN+rVV10 relaxation, 2 runs (12 atoms): 15 s (144 k-points, 2 steps) and 22 s (36 k-points, 10 steps) on 16 vCPUs (AMD EPYC).", "Our DFT code, r²SCAN+rVV10 relaxation, 3 runs (12 atoms): from 16 s (3×3×3 k-mesh, 3 steps) to 26 s (3×3×3 k-mesh, 8 steps) on 4 vCPUs (AMD EPYC), summing to 59 s.", "Our DFT code, r²SCAN+rVV10 single point with band energies (12 atoms, 36 k-points, bands at 56 k-points): 12 s on 16 vCPUs (AMD EPYC).", "Our DFT code, r²SCAN+rVV10 single point with band energies, 4 runs (12 atoms, 36 k-points): from 16 s (bands at 7 k-points) to 18 s (bands at 11 k-points) on 4 vCPUs (AMD EPYC), summing to 66 s.", "Our DFT code, r²SCAN+rVV10+SOC single point with band energies (12 atoms, 3×3×3 k-mesh, bands at 14 k-points): 20 s on 16 vCPUs (AMD EPYC).", "Together these used 33 vCPU-minutes."]}}